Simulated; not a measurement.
{"formula": "CuMn2Se4", "space_group": "Fd-3m", "property": "magnetic moments under pressure", "method": {"name": "r²SCAN, from cells of slightly less and more volume with the shape and atoms relaxed, at 0 K", "program": "dft", "known_error": "In our tests of r²SCAN on three strongly magnetic metals, the net moment's fall with pressure was within 12% of the measured one in two of them, but three times too small in YFe₂, and in 29 crystals whose d ln m/d ln V was 1 or more, another meta-GGA found no magnetic order in half, and typically differed by a factor of two in the rest."}, "notes": ["The remaining notes are on the crystal's structure and ground state.", "Without a U, r²SCAN can turn an insulating sulfide or selenide with moments into a metal, as r²SCAN did GaV₄S₈ in our tests, though most such metals had no gap in HSE06 either.", "r²SCAN can give a metal moments that are too large, or that the real one lacks, and can choose the wrong order."], "caution": "The crystal's structure or ground state is in some doubt; see the notes after the results.", "structure": {"origin_choice": 2, "cell": {"a": 10.456}, "sites": [["Cu", "8a", 0.125, 0.125, 0.125], ["Mn", "16d", 0.5, 0.5, 0.5], ["Se", "32e", 0.2564, 0.2564, 0.2564]], "relaxed_in": "r²SCAN", "starting_structure": "a calculated one, made by putting other elements into a structure from the Materials Project or the Crystallography Open Database and relaxing it with the learned potential PET-OMat"}, "values": {"log_moment_slope_with_log_volume": 0.77, "hydrostatic_bulk_modulus_GPa": 71.8}, "ground_state": {"method": "r²SCAN", "program": "dft", "energy_above_hull_meV_per_atom": 0, "magnetic_order": "ferromagnetic"}, "notes_on_the_results": {"notes": ["With 2% less and more volume (steps of 0.02 in ln V), and the shape and atoms relaxed, in the same magnetic order, the pressure changes by +1.51 and −1.36 GPa, which is a bulk modulus of 71.8 GPa.", "The integral of the spin density's size, which is 1.28 μB per atom, changes by −1.56% when squeezed and by +1.52% when stretched, so d ln m/d ln V is 0.77. The net moment changes by +0.001 and −0.001 μB per formula unit.", "The remaining notes are on the crystal's structure and ground state.", "The Mn ions lie on a symmetry axis and, by a rough count from the net moment, may have their d level partly filled, and no run started from a Jahn–Teller distortion that alternates from ion to ion. So r²SCAN could have missed a gap that needs such a distortion, or an order of the orbitals or charges."]}, "run_times": {"this_property": ["r²SCAN relaxation in a fixed cell, 3 runs (14 atoms, 7×7×7 k-mesh, spin-polarised): from 18 s (2 steps) to 19 s (3 steps) on 16 vCPUs (AMD EPYC), summing to 55 s."]}}